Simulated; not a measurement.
{"formula": "LiThAlSi2", "space_group": "I-4m2", "property": "orbital make-up of the electronic states", "method": {"name": "r²SCAN, with Löwdin's projections of the states", "program": "our DFT code", "known_error": "In our tests on 61 crystals, our DFT code and VASP agreed within 0.05 eV on a centre and 1 point on a share nine times in ten, but another choice of orbitals often changes a share by 10 to 60% of itself, and typically moves a centre by 0.1 eV, or by 0.3 for an early metal's d and 0.7 for a metal's p."}, "notes": ["Our DFT code projects the states on free atoms' orbitals, made orthogonal by Löwdin's method, and our own script averages over energy, so counts and shares are approximate.", "A shell's centre is the mean energy of the middle 80% of its filled states, over all its element's atoms, and its marks are the means around their 10% and 90% points. Its count includes its share of the bonds, so a formally empty shell has one too.", "Energies are from the Fermi level, and states are counted down to −12 eV, or −17 for Th 6d, Al 3p and Si 3p. A shell may have gaps between its marks, so its centre is a mean and needn't be a level. Weight in a distant band can pull a mark far out, and the centre too.", "Densities of states are of both spins, and are converged to about 5%, except beside narrow peaks and in dips. Those at the Fermi level are averaged over about 0.1 eV, so beside a steep edge they take in its tail.", "The rest of the states lies in shells that aren't named, such as most elements' outer s, or in no orbital, as between the atoms. Most metals' empty p shells aren't projected on, so their neighbours' counts and shares take in part of that weight.", "The d shell of Th is wide enough to take in part of the neighbours' states, so its weight in the filled states and at the Fermi level can be too high.", "The f shell of Th is empty in the free atom, so its count is mixed in from other states, and its weight in the filled states and at the Fermi level depends much on the projection.", "These states are calculated without spin–orbit coupling, which would split Th 5f and Th 6d."], "structure": {"cell": {"a": 4.083, "c": 11.083}, "sites": [["Li", "2a", 0, 0, 0], ["Th", "2c", 0, 0.5, 0.25], ["Al", "2b", 0, 0, 0.5], ["Si", "4f", 0, 0.5, 0.6401]], "relaxed_in": "r²SCAN", "starting_structure": "a calculated one from the Alexandria database"}, "values": {"filled_shells": {"Th 6d": {"electrons_per_atom": 3.0, "centre_eV": -2.84, "lower_mark_eV": -8.0, "upper_mark_eV": -0.6}, "Th 5f": {"electrons_per_atom": 0.5, "centre_eV": -1.64, "lower_mark_eV": -5.3, "upper_mark_eV": -0.2}, "Al 3p": {"electrons_per_atom": 2.1, "centre_eV": -4.14, "lower_mark_eV": -8.8, "upper_mark_eV": -1.1}, "Si 3p": {"electrons_per_atom": 3.0, "centre_eV": -3.32, "lower_mark_eV": -6.6, "upper_mark_eV": -1.1}}, "states_at_the_fermi_level_per_eV_per_atom": 0.32, "mean_states_per_eV_per_atom_in_ranges_from_the_fermi_level": {"−1.5 to 0 eV": 0.36, "−0.3 to 0 eV": 0.3, "0 to 0.3 eV": 0.33, "0 to 1.5 eV": 0.61}, "shares_at_the_fermi_level_percent": {"Th 6d": 31, "Si 3p": 24, "Th 5f": 20, "Al 3p": 9, "the rest": 16}, "states_at_the_fermi_level_per_eV_per_atom_of_its_element": {"Th 6d": 0.5, "Th 5f": 0.32, "Al 3p": 0.14, "Si 3p": 0.19}}, "ground_state": {"method": "r²SCAN", "program": "our DFT code", "energy_above_hull_meV_per_atom": 0, "magnetic_order": "none"}, "notes_on_the_results": {"notes": ["Within 1.5 eV of the Fermi level the density of states, per eV and atom and averaged over about 0.1 eV, is highest (0.90) at +0.95 eV. Within 1.5 eV of the Fermi level it is lowest (0.24) at −1.35 eV."]}, "run_times": {"this_property": ["Our DFT code, r²SCAN single point with density of states (5 atoms, 9×9×9 k-mesh, 17×17×17 k-mesh for the density of states): 44 s on 4 vCPUs (Intel Xeon)."]}}